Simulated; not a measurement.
{"material": "amorphous Nb₀.₆Si₀.₄O₂.₃ on Ge", "family": "amorphous insulators on silicon, germanium and other cubic channels", "design": {"channel": "Ge", "host": "Nb", "guest": "Si", "share": 0.4, "nitrogen": 0}, "what": "one periodic stack of amorphous Nb₀.₆Si₀.₄O₂.₃ and Ge(001), with two interfaces", "formula": "Nb24Ge88O108Si16", "method": "A stack is periodic, with two abrupt interfaces on Ge(001), and has no native oxide, interlayer, hydrogen or fixed charge. The insulator has just enough extra anions to take the electrons of the faces' cut bonds. The insulator was melted and quenched between the faces by the learned potential PET-MAD, with every mass set to 25 u, under restraints that keep the channel whole, its back bonds free of anions, the anions apart and the film unpolarised. Then r²SCAN relaxed it for up to about eight steps at one k-point, with the channel's inner planes held, and lined up the two sides by the potentials at their atoms. The insulator's edges are medians over 6 cells of the glass alone, which PET-MAD quenched and r²SCAN relaxed. They are from PBE0 with 1/ε∞ of exact exchange, in one snapshot of PET-MAD's zero-point and 300 K vibrations. The channel's edges are HSE06's at r²SCAN's lattice, with the valence edge raised as spin–orbit coupling raises r²SCAN's. The code is our DFT code, but for the channel's lattice and spin–orbit shift and the glass's ε∞, which are VASP's.", "check_against_measurements": {"summary": "This method failed its check, against internal photoemission from one group on 12 channels and photoemission from seven groups on silicon. Between channels, a change in the insulator's conduction edge over the channel's valence edge was 0.68 eV off (root mean square), where 0.5 was allowed and predicting no change gives 0.70. A change of insulator was 0.69 eV off for electrons, against 0.64, and 0.87 for holes, against 0.92. Without silica, both were about twice as far off as predicting no change. Against internal photoemission, the conduction edges of insulators other than silica lay 0.5 eV too low on silicon, on average, and 0.5 eV too high on germanium. Barriers for holes were 0.7 eV too high on average, and Al₂O₃'s and HfO₂'s on silicon 0.9 to 2.3 eV too high. Nine of the alloy channels weren't compared, SiGe among them. The channel's gap, which the barrier for electrons subtracts, is unchecked, as are the density, the permittivity and the bonds.", "properties": {}}, "caveats": ["The potential feels no long-range field, and it sets where the ions near the interface end up, and so the interface's dipole. Melting eight pairs again in r²SCAN moved their mean barriers by up to 0.7 eV, and the standard errors leave that out.", "A stack has a gap if r²SCAN gives it over 0.3 eV at its one k-point. The others are averaged in, and the mean is unsound if they are the majority.", "By our own rule, a cell is partly crystallised if its cations' strongest Bragg peak is over half a perfect crystal's. Glassy ones have 0.15 to 0.4 of it, and some lie between.", "The hybrid's gaps of these glasses can miss those of real films by about 2 eV either way. Silica's is 9.9 eV against a measured 8.9 (Afanas'ev and Stesmans, 2000)."], "this_stack": {"electron_barrier_ev": 2.012, "hole_barrier_ev": 3.508, "r2scan_gap_at_one_k_point_ev": 0.836}, "mean_of_all_stacks": {"electron_barrier_ev": 1.628, "hole_barrier_ev": 3.892, "percent_with_a_gap": 80.0}, "partly_crystallised": false, "strongest_bragg_peak_of_the_cations": 0.275, "mean_atom_of_the_channel_faces": {"bonds_to_insulator_anions": 2.062, "bonds_to_insulator_cations": 0.0, "bonds_along_the_face": 0.0, "share_with_under_four_bonds": 0.0}, "largest_force_left_ev_angstrom": 0.17, "quench_ps": 13.8, "structure_from_learned_potential": {"lattice_angstrom": [[11.361, 0.0, 0.0], [0.0, 11.361, 0.0], [0.0, 0.0, 35.996]], "sites_fractional": [["Ge", 0.0232, 0.0269, 0.3968], ["Ge", 0.2362, 0.2243, 0.3934], ["Ge", 0.9772, 0.4857, 0.3957], ["Ge", 0.2662, 0.775, 0.4], ["Ge", 0.4985, 0.9608, 0.4084], ["Ge", 0.7658, 0.2873, 0.3929], ["Ge", 0.5205, 0.5292, 0.3959], ["Ge", 0.734, 0.7223, 0.3887], ["Ge", 0.1247, 0.3735, 0.3578], ["Ge", 0.3868, 0.11, 0.3608], ["Ge", 0.1284, 0.8807, 0.3576], ["Ge", 0.3715, 0.6325, 0.3584], ["Ge", 0.6213, 0.3853, 0.3541], ["Ge", 0.8747, 0.1314, 0.3581], ["Ge", 0.6219, 0.8737, 0.3571], ["Ge", 0.8763, 0.6169, 0.3519], ["Ge", 0.9999, 0.2516, 0.3167], ["Ge", 0.2553, 1.0, 0.3172], ["Ge", 0.0034, 0.7526, 0.3173], ["Ge", 0.25, 0.5013, 0.3184], ["Ge", 0.4986, 0.2466, 0.3184], ["Ge", 0.7499, 0.0021, 0.3184], ["Ge", 0.497, 0.7512, 0.3166], ["Ge", 0.7486, 0.499, 0.3135], ["Ge", 0.125, 0.125, 0.2762], ["Ge", 0.375, 0.375, 0.2762], ["Ge", 0.125, 0.625, 0.2762], ["Ge", 0.375, 0.875, 0.2762], ["Ge", 0.625, 0.125, 0.2762], ["Ge", 0.875, 0.375, 0.2762], ["Ge", 0.625, 0.625, 0.2762], ["Ge", 0.875, 0.875, 0.2762], ["Ge", 0.0, 0.0, 0.2367], ["Ge", 0.25, 0.25, 0.2367], ["Ge", 0.0, 0.5, 0.2367], ["Ge", 0.25, 0.75, 0.2367], ["Ge", 0.5, 0.0, 0.2367], ["Ge", 0.75, 0.25, 0.2367], ["Ge", 0.5, 0.5, 0.2367], ["Ge", 0.75, 0.75, 0.2367], ["Ge", 0.125, 0.375, 0.1973], ["Ge", 0.375, 0.125, 0.1973], ["Ge", 0.125, 0.875, 0.1973], ["Ge", 0.375, 0.625, 0.1973], ["Ge", 0.625, 0.375, 0.1973], ["Ge", 0.875, 0.125, 0.1973], ["Ge", 0.625, 0.875, 0.1973], ["Ge", 0.875, 0.625, 0.1973], ["Ge", 0.0, 0.25, 0.1578], ["Ge", 0.25, 0.0, 0.1578], ["Ge", 0.0, 0.75, 0.1578], ["Ge", 0.25, 0.5, 0.1578], ["Ge", 0.5, 0.25, 0.1578], ["Ge", 0.75, 0.0, 0.1578], ["Ge", 0.5, 0.75, 0.1578], ["Ge", 0.75, 0.5, 0.1578], ["Ge", 0.125, 0.125, 0.1184], ["Ge", 0.375, 0.375, 0.1184], ["Ge", 0.125, 0.625, 0.1184], ["Ge", 0.375, 0.875, 0.1184], ["Ge", 0.625, 0.125, 0.1184], ["Ge", 0.875, 0.375, 0.1184], ["Ge", 0.625, 0.625, 0.1184], ["Ge", 0.875, 0.875, 0.1184], ["Ge", 0.9962, 0.0004, 0.0799], ["Ge", 0.252, 0.2506, 0.079], ["Ge", 0.9962, 0.4997, 0.0785], ["Ge", 0.2556, 0.7473, 0.0802], ["Ge", 0.4973, 0.0016, 0.0787], ["Ge", 0.7496, 0.2527, 0.0776], ["Ge", 0.4992, 0.4993, 0.0773], ["Ge", 0.7462, 0.7549, 0.0793], ["Ge", 0.1263, 0.3752, 0.0409], ["Ge", 0.3746, 0.1255, 0.039], ["Ge", 0.1273, 0.8729, 0.0454], ["Ge", 0.37, 0.6229, 0.0381], ["Ge", 0.6264, 0.3775, 0.0369], ["Ge", 0.8734, 0.1236, 0.0396], ["Ge", 0.6182, 0.8759, 0.0399], ["Ge", 0.8668, 0.6271, 0.0413], ["Ge", 0.0269, 0.2263, 0.0043], ["Ge", 0.2273, 0.011, 0.0051], ["Ge", 0.0197, 0.7325, 0.0089], ["Ge", 0.2255, 0.5136, 0.9996], ["Ge", 0.4849, 0.2638, 0.9992], ["Ge", 0.7246, 0.0191, 0.0021], ["Ge", 0.5135, 0.7322, 0.0007], ["Ge", 0.7307, 0.5276, 0.9986], ["O", 0.7345, 0.3585, 0.4922], ["O", 0.6248, 0.1261, 0.9834], ["O", 0.3241, 0.3041, 0.6969], ["Nb", 0.6024, 0.9804, 0.7965], ["Si", 0.8422, 0.2722, 0.6023], ["O", 0.9419, 0.3125, 0.8907], ["O", 0.8244, 0.7871, 0.422], ["O", 0.8591, 0.5062, 0.6757], ["O", 0.5224, 0.5202, 0.7571], ["O", 0.5819, 0.0127, 0.6138], ["Nb", 0.6255, 0.1692, 0.927], ["O", 0.4802, 0.4516, 0.8561], ["Si", 0.5451, 0.0084, 0.6569], ["O", 0.6488, 0.1046, 0.7611], ["O", 0.4193, 0.073, 0.6636], ["O", 0.316, 0.3377, 0.9044], ["Nb", 0.823, 0.5868, 0.9107], ["O", 0.0834, 0.9163, 0.7254], ["O", 0.4872, 0.2696, 0.9483], ["O", 0.1247, 0.7434, 0.8833], ["O", 0.5387, 0.1097, 0.8247], ["O", 0.0946, 0.3363, 0.6713], ["O", 0.1306, 0.972, 0.8786], ["O", 0.4581, 0.4846, 0.4387], ["O", 0.4664, 0.5004, 0.9278], ["O", 0.0946, 0.4191, 0.7521], ["O", 0.1687, 0.6826, 0.7635], ["O", 0.3776, 0.2738, 0.8354], ["Si", 0.0795, 0.6637, 0.4618], ["O", 0.6714, 0.2453, 0.4296], ["O", 0.6711, 0.6652, 0.71], ["O", 0.328, 0.8602, 0.8991], ["O", 0.1827, 0.1004, 0.7017], ["O", 0.0169, 0.5634, 0.4359], ["O", 0.8943, 0.505, 0.8609], ["Si", 0.2079, 0.8559, 0.8735], ["O", 0.3286, 0.2906, 0.4261], ["Nb", 0.0548, 0.5943, 0.7502], ["O", 0.0912, 0.5686, 0.6966], ["O", 0.1302, 0.1279, 0.4143], ["O", 0.1297, 0.5964, 0.4982], ["O", 0.6378, 0.342, 0.7976], ["O", 0.7257, 0.586, 0.7957], ["O", 0.004, 0.4006, 0.5168], ["O", 0.3795, 0.8646, 0.4202], ["O", 0.6453, 0.3888, 0.71], ["Si", 0.1166, 0.3375, 0.7883], ["O", 0.013, 0.3362, 0.8207], ["Nb", 0.7548, 0.0706, 0.7225], ["O", 0.5484, 0.1957, 0.5604], ["O", 0.2436, 0.4861, 0.9496], ["O", 0.9865, 0.2679, 0.6038], ["Si", 0.9276, 0.2293, 0.9261], ["Nb", 0.8552, 0.6427, 0.8226], ["O", 0.797, 0.4943, 0.9558], ["Nb", 0.1227, 0.3585, 0.6165], ["O", 0.2675, 0.826, 0.8338], ["O", 0.081, 0.9758, 0.7964], ["O", 0.3794, 0.6276, 0.7972], ["Si", 0.5321, 0.5388, 0.8892], ["Nb", 0.64, 0.0807, 0.5691], ["O", 0.2163, 0.3229, 0.4856], ["Nb", 0.1569, 0.6055, 0.9113], ["O", 0.9232, 0.8991, 0.9061], ["Nb", 0.5377, 0.2711, 0.8357], ["Nb", 0.2079, 0.4468, 0.6909], ["O", 0.6714, 0.5268, 0.895], ["O", 0.787, 0.1507, 0.5851], ["O", 0.8286, 0.9327, 0.6981], ["Si", 0.401, 0.5931, 0.7526], ["O", 0.5165, 0.2801, 0.4833], ["Nb", 0.961, 0.8374, 0.7048], ["Si", 0.8725, 0.8507, 0.945], ["O", 0.8358, 0.2067, 0.7126], ["O", 0.5042, 0.6719, 0.8736], ["O", 0.7341, 0.9563, 0.8204], ["O", 0.9851, 0.7668, 0.4731], ["O", 0.6417, 0.0734, 0.6834], ["Nb", 0.8433, 0.4341, 0.5258], ["O", 0.7014, 0.1302, 0.4907], ["Si", 0.3738, 0.3984, 0.9419], ["Nb", 0.9228, 0.9619, 0.807], ["O", 0.8237, 0.5824, 0.523], ["O", 0.7914, 0.297, 0.6438], ["O", 0.5903, 0.0347, 0.9095], ["Si", 0.6565, 0.2555, 0.4744], ["O", 0.1902, 0.3978, 0.5677], ["O", 0.9054, 0.7974, 0.8087], ["O", 0.2923, 0.5821, 0.872], ["Nb", 0.1723, 0.4417, 0.5177], ["O", 0.6325, 0.6276, 0.4119], ["O", 0.6181, 0.6284, 0.9856], ["O", 0.2218, 0.4058, 0.8113], ["O", 0.1219, 0.4505, 0.8766], ["Nb", 0.2873, 0.1741, 0.6704], ["O", 0.8294, 0.4278, 0.7452], ["Nb", 0.5723, 0.781, 0.7137], ["O", 0.1459, 0.2046, 0.7752], ["Si", 0.9968, 0.0085, 0.8896], ["O", 0.3141, 0.0092, 0.764], ["O", 0.2786, 0.9393, 0.9651], ["O", 0.3096, 0.5186, 0.7294], ["O", 0.251, 0.4696, 0.6434], ["O", 0.2428, 0.7117, 0.9447], ["O", 0.0994, 0.6092, 0.9934], ["O", 0.9755, 0.2935, 0.9633], ["O", 0.3706, 0.3795, 0.9885], ["Nb", 0.9395, 0.61, 0.6423], ["O", 0.9844, 0.5726, 0.8002], ["Nb", 0.6752, 0.4576, 0.7623], ["O", 0.1316, 0.1215, 0.9883], ["O", 0.8309, 0.655, 0.613], ["O", 0.986, 0.8261, 0.9712], ["O", 0.8082, 0.6989, 0.8696], ["Nb", 0.3843, 0.3725, 0.4699], ["O", 0.5762, 0.9718, 0.452], ["O", 0.4304, 0.718, 0.7323], ["O", 0.1907, 0.7211, 0.4392], ["O", 0.805, 0.7259, 0.9398], ["O", 0.9638, 0.9696, 0.4381], ["O", 0.7896, 0.9122, 0.4814], ["O", 0.0344, 0.5054, 0.6148], ["O", 0.5051, 0.8451, 0.8152], ["Nb", 0.4065, 0.7336, 0.835], ["O", 0.9975, 0.7662, 0.66], ["O", 0.8071, 0.3803, 0.575], ["O", 0.791, 0.1942, 0.9304], ["O", 0.3446, 0.4799, 0.5071], ["O", 0.2312, 0.2204, 0.6241], ["O", 0.6241, 0.9662, 0.5287], ["Nb", 0.171, 0.0474, 0.7544], ["O", 0.9993, 0.5863, 0.9214], ["O", 0.7859, 0.9476, 0.9632], ["Nb", 0.795, 0.3649, 0.6933], ["Si", 0.6699, 0.9895, 0.4864], ["O", 0.8714, 0.0257, 0.7633], ["Si", 0.3291, 0.8256, 0.9432], ["O", 0.9306, 0.709, 0.7352], ["O", 0.5408, 0.8711, 0.6699], ["Si", 0.8907, 0.8576, 0.4545], ["O", 0.93, 0.0505, 0.8522], ["O", 0.8734, 0.3817, 0.4135], ["O", 0.6296, 0.8872, 0.7497], ["Si", 0.9951, 0.4009, 0.8604], ["Nb", 0.2979, 0.4178, 0.8574], ["O", 0.4589, 0.7931, 0.9588], ["O", 0.6078, 0.2659, 0.8817], ["O", 0.0047, 0.1116, 0.9197]]}, "structure_after_r2scan": {"lattice_angstrom": [[11.361, 0.0, 0.0], [0.0, 11.361, 0.0], [0.0, 0.0, 35.996]], "sites_fractional": [["Ge", 0.0261, 0.0315, 0.3952], ["Ge", 0.2388, 0.2265, 0.3907], ["Ge", 0.9776, 0.4847, 0.3931], ["Ge", 0.2666, 0.7776, 0.3958], ["Ge", 0.4963, 0.9632, 0.4035], ["Ge", 0.7695, 0.2846, 0.3907], ["Ge", 0.5247, 0.5346, 0.3936], ["Ge", 0.7363, 0.7249, 0.3854], ["Ge", 0.1267, 0.3751, 0.3567], ["Ge", 0.3861, 0.1119, 0.3588], ["Ge", 0.1272, 0.8836, 0.3562], ["Ge", 0.3731, 0.6328, 0.3568], ["Ge", 0.6228, 0.3846, 0.354], ["Ge", 0.8773, 0.1312, 0.3567], ["Ge", 0.6229, 0.874, 0.3548], ["Ge", 0.8773, 0.6164, 0.3503], ["Ge", 0.0012, 0.2528, 0.3157], ["Ge", 0.2556, 0.0005, 0.3158], ["Ge", 0.0038, 0.7532, 0.3161], ["Ge", 0.2509, 0.5018, 0.3169], ["Ge", 0.4994, 0.2476, 0.3173], ["Ge", 0.7513, 0.0029, 0.3169], ["Ge", 0.4973, 0.7516, 0.3152], ["Ge", 0.7481, 0.4983, 0.3127], ["Ge", 0.125, 0.125, 0.2762], ["Ge", 0.375, 0.375, 0.2762], ["Ge", 0.125, 0.625, 0.2762], ["Ge", 0.375, 0.875, 0.2762], ["Ge", 0.625, 0.125, 0.2762], ["Ge", 0.875, 0.375, 0.2762], ["Ge", 0.625, 0.625, 0.2762], ["Ge", 0.875, 0.875, 0.2762], ["Ge", 0.0, 0.0, 0.2367], ["Ge", 0.25, 0.25, 0.2367], ["Ge", 0.0, 0.5, 0.2367], ["Ge", 0.25, 0.75, 0.2367], ["Ge", 0.5, 0.0, 0.2367], ["Ge", 0.75, 0.25, 0.2367], ["Ge", 0.5, 0.5, 0.2367], ["Ge", 0.75, 0.75, 0.2367], ["Ge", 0.125, 0.375, 0.1973], ["Ge", 0.375, 0.125, 0.1973], ["Ge", 0.125, 0.875, 0.1973], ["Ge", 0.375, 0.625, 0.1973], ["Ge", 0.625, 0.375, 0.1973], ["Ge", 0.875, 0.125, 0.1973], ["Ge", 0.625, 0.875, 0.1973], ["Ge", 0.875, 0.625, 0.1973], ["Ge", 0.0, 0.25, 0.1578], ["Ge", 0.25, 0.0, 0.1578], ["Ge", 0.0, 0.75, 0.1578], ["Ge", 0.25, 0.5, 0.1578], ["Ge", 0.5, 0.25, 0.1578], ["Ge", 0.75, 0.0, 0.1578], ["Ge", 0.5, 0.75, 0.1578], ["Ge", 0.75, 0.5, 0.1578], ["Ge", 0.125, 0.125, 0.1184], ["Ge", 0.375, 0.375, 0.1184], ["Ge", 0.125, 0.625, 0.1184], ["Ge", 0.375, 0.875, 0.1184], ["Ge", 0.625, 0.125, 0.1184], ["Ge", 0.875, 0.375, 0.1184], ["Ge", 0.625, 0.625, 0.1184], ["Ge", 0.875, 0.875, 0.1184], ["Ge", 0.9989, 0.997, 0.0789], ["Ge", 0.2504, 0.2503, 0.0788], ["Ge", 0.9969, 0.498, 0.0779], ["Ge", 0.2551, 0.7481, 0.0798], ["Ge", 0.4988, 0.9993, 0.079], ["Ge", 0.7532, 0.249, 0.0776], ["Ge", 0.5011, 0.4979, 0.0776], ["Ge", 0.7508, 0.7501, 0.0791], ["Ge", 0.1193, 0.3676, 0.0387], ["Ge", 0.3744, 0.1236, 0.0397], ["Ge", 0.1281, 0.8696, 0.042], ["Ge", 0.3734, 0.6241, 0.0384], ["Ge", 0.6315, 0.3759, 0.0373], ["Ge", 0.8751, 0.1189, 0.0379], ["Ge", 0.6212, 0.8713, 0.0406], ["Ge", 0.8702, 0.6237, 0.0385], ["Ge", 0.0196, 0.2212, 0.9987], ["Ge", 0.2285, 0.0151, 0.004], ["Ge", 0.0253, 0.7243, 0.0044], ["Ge", 0.2341, 0.5047, 0.0026], ["Ge", 0.4918, 0.2587, 0.002], ["Ge", 0.7316, 0.0049, 0.0016], ["Ge", 0.5169, 0.7322, 0.0005], ["Ge", 0.7288, 0.5242, 0.9969], ["O", 0.7351, 0.3577, 0.4876], ["O", 0.6288, 0.1114, 0.9842], ["O", 0.3398, 0.3088, 0.6876], ["Nb", 0.605, 0.9854, 0.7892], ["Si", 0.8406, 0.2768, 0.596], ["O", 0.8954, 0.278, 0.8822], ["O", 0.8316, 0.8022, 0.4149], ["O", 0.863, 0.4863, 0.6809], ["O", 0.5482, 0.5237, 0.746], ["O", 0.5856, 0.0262, 0.6073], ["Nb", 0.6171, 0.1453, 0.928], ["O", 0.4618, 0.4258, 0.8563], ["Si", 0.5351, 0.019, 0.6491], ["O", 0.6671, 0.1085, 0.7579], ["O", 0.4087, 0.0836, 0.6529], ["O", 0.314, 0.3154, 0.9122], ["Nb", 0.8247, 0.5671, 0.9073], ["O", 0.0746, 0.9203, 0.7134], ["O", 0.4974, 0.2638, 0.9515], ["O", 0.1347, 0.7333, 0.8893], ["O", 0.5268, 0.0979, 0.8188], ["O", 0.1186, 0.3237, 0.6664], ["O", 0.1302, 0.9506, 0.8714], ["O", 0.4577, 0.4933, 0.4362], ["O", 0.4712, 0.488, 0.9264], ["O", 0.1058, 0.4168, 0.75], ["O", 0.1795, 0.6812, 0.7592], ["O", 0.3538, 0.2355, 0.8449], ["Si", 0.0781, 0.6696, 0.4574], ["O", 0.6789, 0.2331, 0.427], ["O", 0.6932, 0.6965, 0.6931], ["O", 0.3311, 0.8617, 0.9], ["O", 0.1852, 0.1043, 0.695], ["O", 0.0176, 0.5655, 0.4327], ["O", 0.8993, 0.48, 0.8571], ["Si", 0.2161, 0.8394, 0.874], ["O", 0.3398, 0.2899, 0.4217], ["Nb", 0.0653, 0.5926, 0.7465], ["O", 0.0979, 0.5628, 0.6932], ["O", 0.1328, 0.1324, 0.4123], ["O", 0.1314, 0.6065, 0.4943], ["O", 0.6016, 0.3253, 0.7972], ["O", 0.7327, 0.5511, 0.7937], ["O", 0.0021, 0.4075, 0.5099], ["O", 0.3788, 0.8675, 0.4159], ["O", 0.6425, 0.3588, 0.7073], ["Si", 0.1169, 0.3276, 0.7849], ["O", 0.9993, 0.3168, 0.8125], ["Nb", 0.748, 0.0539, 0.7143], ["O", 0.5418, 0.1983, 0.5527], ["O", 0.257, 0.4844, 0.9531], ["O", 0.9851, 0.2695, 0.5987], ["Si", 0.9142, 0.2007, 0.9195], ["Nb", 0.8607, 0.6137, 0.8197], ["O", 0.7855, 0.4825, 0.9534], ["Nb", 0.122, 0.3611, 0.6097], ["O", 0.2752, 0.7984, 0.8348], ["O", 0.0725, 0.9602, 0.7852], ["O", 0.3952, 0.6179, 0.7881], ["Si", 0.526, 0.5179, 0.8855], ["Nb", 0.6376, 0.0867, 0.561], ["O", 0.2093, 0.3413, 0.4753], ["Nb", 0.157, 0.6085, 0.9237], ["O", 0.9185, 0.8888, 0.9022], ["Nb", 0.5119, 0.2537, 0.8384], ["Nb", 0.2203, 0.4489, 0.6841], ["O", 0.6674, 0.5148, 0.8887], ["O", 0.7844, 0.1596, 0.5768], ["O", 0.8081, 0.9252, 0.6847], ["Si", 0.4229, 0.5899, 0.7434], ["O", 0.517, 0.2809, 0.478], ["Nb", 0.9432, 0.8385, 0.7021], ["Si", 0.8752, 0.8339, 0.9411], ["O", 0.8445, 0.1815, 0.7039], ["O", 0.4864, 0.6476, 0.8672], ["O", 0.7357, 0.9531, 0.8132], ["O", 0.9826, 0.7708, 0.4684], ["O", 0.6261, 0.0798, 0.6787], ["Nb", 0.8422, 0.4393, 0.5201], ["O", 0.6961, 0.129, 0.4903], ["Si", 0.3823, 0.3888, 0.9443], ["Nb", 0.9187, 0.9346, 0.799], ["O", 0.822, 0.5871, 0.5155], ["O", 0.789, 0.2967, 0.6381], ["O", 0.5638, 0.0132, 0.9135], ["Si", 0.6565, 0.2531, 0.4711], ["O", 0.1805, 0.4067, 0.5618], ["O", 0.9033, 0.7759, 0.807], ["O", 0.251, 0.5363, 0.8843], ["Nb", 0.1691, 0.4505, 0.5111], ["O", 0.6365, 0.6319, 0.41], ["O", 0.6182, 0.6267, 0.9845], ["O", 0.2179, 0.3829, 0.8127], ["O", 0.1041, 0.3556, 0.8759], ["Nb", 0.2791, 0.1861, 0.6621], ["O", 0.8202, 0.3819, 0.7458], ["Nb", 0.5785, 0.7922, 0.702], ["O", 0.1463, 0.1962, 0.7693], ["Si", 0.997, 0.9894, 0.8822], ["O", 0.3086, 0.9979, 0.7556], ["O", 0.2938, 0.955, 0.9644], ["O", 0.3264, 0.517, 0.7218], ["O", 0.252, 0.4785, 0.6365], ["O", 0.2524, 0.7243, 0.9518], ["O", 0.1041, 0.5992, 0.9858], ["O", 0.9619, 0.2721, 0.9558], ["O", 0.3792, 0.3754, 0.9912], ["Nb", 0.9239, 0.5958, 0.6445], ["O", 0.9948, 0.5622, 0.7966], ["Nb", 0.6706, 0.4225, 0.7614], ["O", 0.1278, 0.1176, 0.9851], ["O", 0.8107, 0.6243, 0.6151], ["O", 0.9965, 0.805, 0.9637], ["O", 0.8196, 0.6774, 0.8666], ["Nb", 0.3861, 0.3769, 0.4656], ["O", 0.5741, 0.9786, 0.4469], ["O", 0.447, 0.7152, 0.723], ["O", 0.1889, 0.7252, 0.4347], ["O", 0.8085, 0.7085, 0.9357], ["O", 0.9653, 0.9787, 0.4368], ["O", 0.7845, 0.9134, 0.4765], ["O", 0.0259, 0.501, 0.6158], ["O", 0.5148, 0.8377, 0.8068], ["Nb", 0.4197, 0.7247, 0.8258], ["O", 0.9756, 0.7546, 0.659], ["O", 0.8103, 0.3894, 0.57], ["O", 0.7854, 0.1459, 0.9272], ["O", 0.3452, 0.4757, 0.5052], ["O", 0.2328, 0.2287, 0.6135], ["O", 0.6144, 0.961, 0.5238], ["Nb", 0.1677, 0.0429, 0.7459], ["O", 0.9991, 0.5619, 0.9186], ["O", 0.7916, 0.9225, 0.9642], ["Nb", 0.7917, 0.3405, 0.69], ["Si", 0.664, 0.9885, 0.4824], ["O", 0.8633, 0.9679, 0.7502], ["Si", 0.3383, 0.8355, 0.9444], ["O", 0.9384, 0.708, 0.7341], ["O", 0.5262, 0.8807, 0.6602], ["Si", 0.8903, 0.8645, 0.4504], ["O", 0.9319, 0.025, 0.844], ["O", 0.8745, 0.3815, 0.4112], ["O", 0.6241, 0.9028, 0.7389], ["Si", 0.977, 0.3573, 0.8551], ["Nb", 0.2655, 0.3785, 0.8642], ["O", 0.4689, 0.8009, 0.9591], ["O", 0.5949, 0.2381, 0.8819], ["O", 0.0084, 0.0986, 0.9104]]}, "definitions": "The barrier for holes is the channel's valence edge less the insulator's, and that for electrons is the insulator's conduction edge less the channel's. By our own rule, the glass's valence edge passes over one filled level for every 20 anions, which in oxides usually puts it 0.2 to 0.7 eV under the highest, and with nitrogen can put it further. Its conduction edge passes over up to as many empty levels that are spread over fewer than ten atoms.", "run_times": ["r²SCAN and HSE06 on the channel's crystal in our DFT code (8 atoms): 44 s on 16 vCPUs (Intel Xeon).", "melt, quench and vibrations of the glass with PET-MAD, 6 runs (99 atoms): 994 to 1,351 s each on 4 vCPUs (Intel Xeon).", "r²SCAN relaxation of the glass in our DFT code, 6 runs (99 atoms): 236 to 1,451 s each on 16 vCPUs (AMD EPYC, Intel Xeon).", "levels of the glass in our DFT code, once with HSE06 and twice with dielectric-dependent PBE0, 6 runs (99 atoms): 234 to 504 s each on 16 vCPUs (AMD EPYC, Intel Xeon).", "melt and quench of the insulator on the channel with PET-MAD, 10 runs (236 atoms): 551 to 1,412 s each on 16 vCPUs (AMD EPYC, Intel Xeon).", "r²SCAN relaxation of the stack in our DFT code, 10 runs (236 atoms): 270 to 757 s each on 16 vCPUs (AMD EPYC, Intel Xeon)."]}